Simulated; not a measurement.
{"property": "migration barrier, by several methods", "host": "SiC", "host_structure": "3C", "defect": "interstitial Hf", "charge": 4, "unpaired_electrons": 0, "definition": "The highest point of the lowest path that was found on which the guest can travel without end in at least one direction, counted from the defect's lowest form (a form is a relaxed local minimum), at a fixed charge and spin. As for diffusion in equilibrium, the path needn't pass through that form, though a guest that starts there has to get out of it first. The guest may take a host atom's site while that atom stays beside it (within 3.3 Å for the lowest form, unless the path has a lower one, and about 4.7 Å on the way, or 0.3 Å more in the larger cell). It leaves out the energy to form the defect, and any trapping at others. That path is r²SCAN's, for travel in all three dimensions. A rough first look in r²SCAN tried the charges +4, +3, +2, +1 and 0. This one was taken as the lowest of those over part of the gap. It needn't be the stable one at a given Fermi level.", "in_every_method": "The structures are r²SCAN's, in fixed supercells on the host's r²SCAN lattice, and the other methods' values are at those. A method shares the doubts of those that it builds on. There is no zero-point, thermal or spin–orbit term, and the two functionals have no added dispersion term. The values are for supercells with no spin polarisation, and a state with opposite moments on two parts of the defect can be lower. A charged cell has a uniform background, and no correction, which would nearly cancel in a barrier.", "check_against_measurements": "Only the two functionals were set against measurements of anything like this defect. The search can miss a lower form or path, which no later method would mend, and a measured barrier can include trapping or be along a harder direction.", "methods": [{"method": "r²SCAN", "program": "dft", "how": "Plane-wave PAW DFT, on the host's r²SCAN lattice, with the supercell fixed and all atoms free. Forms were relaxed from many starts and joined by climbing-image elastic bands, in r²SCAN at 420 eV, in 128 sites with one mean-value k-point. The search then went on from its low forms and hops in 250 sites with one mean-value k-point. In all it took 118 relaxations and 93 bands in r²SCAN. r²SCAN's barrier is from single points on the deciding structures, at 520 eV with 2×2×2 k-points. Those runs were made earlier, and aren't among the times below.", "known_error": "It missed 10 loosely measured barriers of interstitials, most in nitrides, by 0.43 eV on average (at worst 1.15 too low).", "barrier_eV": 2.61}, {"method": "HSE06", "program": "dft", "how": "r²SCAN's value, plus the change from r²SCAN to HSE06 in self-consistent single points, in 128 sites at 520 eV with one mean-value k-point.", "known_error": "With its own structures it did about as well as r²SCAN on those.", "doubts": ["Some of these results are doubtful; see the notes after them."], "barrier_eV": 2.64, "notes_on_the_results": {"doubts": ["r²SCAN's value in the smaller cell, where this and the later corrections are taken, differs from the larger cell's by 0.23 eV."]}}, {"method": "RPA+ on r²SCAN's orbitals", "program": "dft", "how": "r²SCAN's value, plus the change from r²SCAN to exact exchange with random-phase correlation and a local short-range correction, evaluated once on r²SCAN's orbitals. That is for the whole cell of 128 sites at 500 eV, without the cores' correlation, at the one k-point (½, ½, 0).", "known_error": "It wasn't checked on this sort of defect, and was no nearer than r²SCAN to other guests' measured barriers. Another k-point moved its change by up to 0.24 eV in a test with a small gap, and by 0.03 or less in four others.", "doubts": ["Some of these results are doubtful; see the notes after them."], "barrier_eV": 2.39, "each_run_with_its_scf": ["22.6 minutes on 32 vCPUs, with 25 GiB", "23.1 minutes on 32 vCPUs, with 25 GiB"], "notes_on_the_results": {"doubts": ["r²SCAN's own value at that k-point differs by 0.42 eV from that with the cell's usual sampling, so the defect's levels disperse or its state differs."]}}, {"method": "RPA+ on HSE06's orbitals", "program": "dft", "how": "HSE06's value, plus the change from HSE06 to exact exchange with random-phase correlation and a local short-range correction, evaluated once on HSE06's orbitals. That is for the whole cell of 128 sites at 500 eV, without the cores' correlation, at the one k-point (½, ½, 0).", "known_error": "It wasn't checked on this sort of defect, and was no nearer than r²SCAN to other guests' measured barriers. Other k-points moved its change by up to 0.05 eV in five hops in Si and Ge.", "doubts": ["Some of these results are doubtful; see the notes after them."], "barrier_eV": 2.36, "each_run_with_its_scf": ["29.7 minutes on 32 vCPUs, with 39 GiB", "32.0 minutes on 32 vCPUs, with 39 GiB"], "notes_on_the_results": {"doubts": ["HSE06's own value at that k-point differs by 0.38 eV from that with the cell's usual sampling, so the defect's levels disperse or its state differs."]}}, {"method": "CCSD(T) embedded in RPA+", "program": "dft", "how": "The value in RPA+ on HSE06's orbitals, plus the change when coupled cluster with singles, doubles and perturbative triples replaces it for 78 electrons on and around 1 Hf, 1 Si and 7 C, in the same cell and at the same k-point. It keeps about 8 to 11 virtual natural orbitals for each occupied one, with an MP2 correction for more. The rest of the crystal stays in RPA+.", "known_error": "It wasn't checked on this sort of defect, and was no nearer than r²SCAN to other guests' measured barriers. A larger region or more virtual orbitals moved it by up to 0.03 eV in five simple closed-shell hops.", "barrier_eV": 2.4, "each_run_with_its_scf_and_rpa": ["103.6 minutes on 60 vCPUs, with 54 GiB", "130.2 minutes on 60 vCPUs, with 53 GiB"]}], "warnings_in_those_runs": {"correlation_precision": "With these settings, the correlated method runs partly below double precision."}, "structures": {"about": "r²SCAN's places in the smaller cell, in Å, of the atoms near the change, at the minimum and then at the saddle, where like atoms are paired by nearness. The saddle needn't lie beside the minimum, so the arrows needn't show a single hop, and an atom's periodic image may be nearer to the guest than the place that is shown. A star marks CCSD(T)'s region.", "unit_cell_ang": [[4.356, 0.0, 0.0], [0.0, 4.356, 0.0], [0.0, 0.0, 4.356]], "supercell_ang": [[0.0, 8.713, 8.713], [8.713, 0.0, 8.713], [8.713, 8.713, 0.0]], "atoms": ["Hf* 0.00 0.00 0.00 → -0.84 -0.71 -0.95", "Si* 0.01 0.00 2.53 → 0.43 -0.10 0.88", "C* 1.10 1.10 1.54 → 1.26 1.23 1.55", "C* 1.07 -1.06 3.56 → 1.11 -1.08 3.57", "C* -1.05 1.07 3.56 → -1.07 1.09 3.57", "C* -1.09 -1.10 1.55 → -1.05 -1.10 1.41", "C* -1.25 1.27 -0.97 → -1.22 1.26 -0.87", "C* 1.27 -1.25 -0.97 → 1.21 -1.10 -0.70", "C* -1.08 -1.08 -2.96 → -1.10 -1.13 -3.02", "Si -2.23 0.03 -1.95 → -2.59 0.18 -2.07", "Si 0.03 -2.23 -1.95 → 0.05 -2.54 -2.07", "Si 0.01 0.01 4.90 → 0.01 0.01 4.67", "Si 2.40 0.01 2.50 → 2.30 0.00 2.58", "Si 0.00 -2.39 2.50 → 0.04 -2.24 2.54", "Si -2.38 0.00 2.50 → -2.19 0.03 2.50", "Si 0.01 2.40 2.50 → 0.00 2.23 2.52", "C -3.25 -1.06 -0.78 → -3.26 -1.07 -0.80", "Si -2.21 -2.21 0.26 → -2.26 -2.30 0.36", "C -1.06 -3.25 -0.78 → -1.09 -3.29 -0.79", "Si 2.23 -2.22 0.28 → 2.27 -2.23 0.36", "Si 2.24 -0.02 -1.95 → 2.23 0.04 -1.88", "Si -0.02 2.24 -1.95 → 0.01 2.24 -1.91", "Si 2.22 2.22 0.26 → 2.23 2.23 0.29", "C 3.30 -1.10 1.38 → 3.30 -1.08 1.42", "Si -2.21 2.23 0.28 → -2.23 2.25 0.32", "C 1.09 1.09 -2.96 → 1.08 1.08 -2.94", "C 1.11 -3.28 1.38 → 1.11 -3.28 1.41"]}, "run_times": ["r²SCAN single point, in the DFT code, 2 runs (129 atoms): 14 s each on 16 vCPUs (AMD EPYC).", "HSE06 single point, in the DFT code, 2 runs (129 atoms): 40 to 44 s each on 16 vCPUs (AMD EPYC).", "RPA+ single point on r²SCAN's orbitals, in the DFT code, 2 runs (129 atoms): 1,359 to 1,386 s each on 32 vCPUs (AMD EPYC).", "RPA+ single point on HSE06's orbitals, in the DFT code, 2 runs (129 atoms): 1,781 to 1,920 s each on 32 vCPUs (AMD EPYC).", "CCSD(T) within RPA+ single point on HSE06's orbitals, in the DFT code, 2 runs (129 atoms): 6,216 to 7,816 s each on 60 vCPUs (Intel Xeon)."]}